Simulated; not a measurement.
{"formula": "SrIn2O4", "space_group": "Pnma", "property": "point defect", "of": {"defect": "In vacancy", "site": ["In", "4c", 0.0695, 0.25, 0.3887]}, "method": {"name": "r²SCAN supercell at one k-point, searched from several starting structures in PBEsol, corrected for its size, and set against HSE06's band edges, with the energies of the states that are stable or nearly so from a larger supercell of 168 atoms", "program": "VASP 6.6.1, with our DFT code for the band edges and the permittivity, and pydefect 0.10.1 for the correction", "known_error": "This sort of defect wasn't checked systematically, but donors' levels deeper than 0.1 eV were 0.4 eV from measured ones on average, and anion vacancies' 0.6 eV, and localised holes were up to 0.8 eV too deep; formation energies were 0.5 eV off for Schottky and Frenkel pairs, nearly all in halides, and a like calculation of neutral oxygen vacancies was 0.8 eV off; those tests had no larger supercell."}, "notes": ["At a charge of −1 or above, the vacancy's holes can bond the anions around it in many ways. So further starting structures brought those anions together, or moved one towards the empty site. The most promising new structures, if any, were also relaxed in r²SCAN, and count where it finds them clearly lower. A still lower one isn't ruled out.", "The remaining notes are on the crystal's structure and ground state.", "The gap in r²SCAN is typically 20 to 30% too narrow, by our tests."], "caution": "Some of these results are doubtful; see the notes after them.", "structure": {"cell": {"a": 9.85, "b": 3.276, "c": 11.531}, "sites": [["Sr", "4c", 0.2442, 0.25, 0.1526], ["In", "4c", 0.0695, 0.25, 0.3887], ["In", "4c", 0.0812, 0.25, 0.8939], ["O", "4c", 0.0805, 0.25, 0.5745], ["O", "4c", 0.2933, 0.25, 0.8334], ["O", "4c", 0.3792, 0.25, 0.5211], ["O", "4c", 0.4773, 0.25, 0.2828]], "relaxed_in": "r²SCAN", "starting_structure": "a measured one from the Crystallography Open Database"}, "values": {"host_band_gap_eV": 3.46, "stable_charges": [1, -2, -3], "further_charges_may_be_stable": true, "transition_levels": [{"charges": "+1/-2", "above_valence_band_eV": null, "below_conduction_band_eV": null}, {"charges": "-2/-3", "above_valence_band_eV": 2.16, "below_conduction_band_eV": 1.31, "kind": "hole localised at the defect"}], "formation_energy_with_fermi_level_at_valence_band_top_eV": {"+1": 4.15, "0": 5.57, "-1": 6.82, "-2": 7.46, "-3": 9.62}, "formation_energy_with_fermi_level_in_mid_gap_eV": 4.0, "growth_for_these_energies": {"favours_the_defect": "most", "chemical_potentials_from_elements_at_0_K_eV": {"In": -3.22}, "in_equilibrium_with": ["O₂ gas at 1000 K and 1 bar", "solid SrO from the Materials Project"]}, "opposite_growth": {"chemical_potentials_from_elements_at_0_K_eV": {"In": 0.0}, "in_equilibrium_with": ["elemental In"], "adds_to_formation_energy_eV": 3.22}, "unpaired_electrons": {"+1": 0, "-2": 1, "-3": 0}, "capture_of_a_carrier": {"charge_before": 1, "captures": "electron", "zero_phonon_line_eV": 2.05, "relaxation_energy_eV": 2.45, "mean_phonon_energy_meV": null, "huang_rhys_factor": null, "classical_barrier_to_nonradiative_capture_eV": null, "emission_peak_if_radiative_eV": null, "emission_width_at_300_K_eV": null}}, "ground_state": {"method": "r²SCAN", "program": "our DFT code", "energy_above_hull_meV_per_atom": 0, "magnetic_order": "none"}, "notes_on_the_results": {"notes": ["Charges from +3 to −3 were calculated, in a supercell of 84 atoms whose images lie 9.8 Å apart. There, at one mean-value k-point, away from Γ, VASP relaxed 119 defect structures with PBEsol, and then, with r²SCAN, the best at each charge that the defect held. A relaxation stops, often at its first step in the second functional, once it is predicted to gain under 4 meV more in the first or 8 meV in the second, and that gain is counted. One that runs out of steps may have up to 50 meV left. The size correction (after Kumagai and Oba) uses a static permittivity of 12.5 to 14.5 by axis. Each of two sites of In had its own search through the charges. The numbers here are for the site In1, on which the defect costs least in r²SCAN, to within 0.1 eV, in mid-gap.", "Aligned by the mean electrostatic potential, HSE06's valence-band top lies 0.72 eV below r²SCAN's, and its conduction-band bottom 0.15 eV above r²SCAN's, whose gap is 2.60 eV with the supercell's settings. Unless it is said below, a deep level stays put while those edges move, so its depth changes by that edge's shift.", "With r²SCAN, VASP also relaxed the states that are stable or nearly so in a larger supercell, of 168 atoms whose images lie 13.9 Å apart, and corrected them likewise. That changed their energies by −0.11 eV at +3, +0.02 eV at +1, −0.05 eV at 0, −0.01 eV at −1, −0.08 eV at −2, −0.10 eV at −2 with the hole trapped and −0.10 eV at −3. The results include those changes, while the structures, the relaxation that follows a capture and any other state's energy are the first cell's. Counting from the valence-band top, the first cell alone gave (+3/+1) at 0.24 eV; (+1/−2) unsettled at 1.14 eV; (−2/−3) at 2.16 eV. Not all of that is settled. A still larger cell might move the formation energy by up to as much again, either way.", "The level (+1/−2) isn't settled, since if the localised hole comes out too deep, it comes out too near the valence band. The crossing (+1/−3) doesn't depend on that, and lies 1.37 eV above the valence-band top. At the level (−2/−3) the hole is localised on a single O (one with 2 In and 2 Sr neighbours). Its energy is taken from the orbital that it empties, in the distorted cell with that orbital filled, since r²SCAN would spread it out, and moves with the valence-band top from r²SCAN to HSE06.", "At a charge of −3, its 6 nearest O (at first 2.15 to 2.25 Å away) move about 0.25 Å outwards. At a charge of +1, one O atom nearby moves 2.1 Å, into the empty site, and then has 2 O at 1.49 to 1.52 Å. At a charge of +3, one O atom nearby moves 1.9 Å, into the empty site, and then has 2 O at 1.41 to 1.62 Å, while one other O atom moves 1.2 Å towards the site, and 4 atoms have between them formed 2 O–O bonds of 1.42 Å. At a charge of −2 the defect has the localised hole. 81% of its orbital is on one O. The O's 2 bonds to In, of 2.15 Å, lengthen by 0.09 Å, and its 2 bonds to Sr, of 2.44 Å, lengthen by 0.10 Å.", "At a charge of −1 it or the atoms near it can rearrange, but the best such structure that was found misses being stable by 0.46 eV where it comes nearest: its 6 nearest O (at first 2.15 to 2.25 Å away) move by up to 0.3 Å outwards and 0.6 Å inwards, and two O have formed a bond of 1.52 Å.", "At a charge of +1 the defect can capture an electron from the conduction-band bottom, which frees 2.05 eV. The atoms then rearrange, by 9.3 amu^½ Å in mass-weighted distance, and give 2.45 eV to phonons, which is more than that, so it gives off no light. Of that relaxation, 0.22 eV is the correction for the cell's size, mostly for the ions' polarisation beyond it. The motion and its forces are only those within the cell. An atom moves by 1.5 Å or more, so that distance is too long if a like site lies nearer. By the forces that set off that motion, the phonons' mean energy is 9 meV, and so the Huang–Rhys factor is 272. The two states' parabolas cross 0.02 eV up, which is the classical barrier to capture without light. Any error in HSE06's gap passes into these energies. This capture is at the level (+1/0), 1.42 eV above the valence-band top and 2.05 eV below the conduction-band bottom. That isn't among the levels above, since the state at a charge of 0 misses being stable by 0.31 eV where it comes nearest. In that state, with one unpaired electron and 78% of the atoms' spin on three O, one O atom nearby moves 1.0 Å towards the site, and then has 1 O at 1.43 Å, while one other O atom moves 0.5 Å towards the site. One pair of parabolas doesn't describe so long a move, so the phonons' energy, the Huang–Rhys factor and the barrier can't be trusted. In our tests in GaN, this method's emission peaks were 0.15 to 0.9 eV too low.", "The levels on the other site are only for information, and are from r²SCAN's energies in the first supercell, counted from HSE06's valence-band top. On In2 it costs 1.05 eV more in mid-gap, and has (+1/−2) unsettled at 1.52 eV; (−2/−3) at 2.15 eV. Another site is within 0.1 eV of the cheapest somewhere in the gap, and its deepest level may differ from the reported site's by over 0.25 eV, so the real crystal may have both sites' levels. So a lower state on another site may have been missed.", "These further numbers aren't settled. A state at a charge of +2 isn't counted, since this method can't put a further, loosely held hole on the same footing as the trapped first one. If it is counted, then by r²SCAN's own states, at +3, +2, +1, 0, −1, −2 and −3, without the trapped one, (+2/+1) lies 0.66 eV above the valence-band top.", "At a charge of +3, but for the move of the valence-band top to HSE06's, holes are bound hardly more deeply than in the perfect crystal, if at all, and may lie on the host. So that charge isn't counted. With the Fermi level at the conduction-band bottom, Sr on In's site and a distant vacancy of Sr together cost 0.9 eV less, so there this vacancy may turn into such a pair. The charge +2 came out stable among r²SCAN's own states, so the level that skips it may be false. By this method a hole also traps itself in the perfect crystal, by 0.47 eV, so no more than the rest of its depth binds it to the defect. Whether a charge more positive than +1 is stable isn't known, since that turns on an energy that this method can't give.", "These numbers aren't settled, and are only for information. With the Fermi level at the valence-band top, the formation energy came out at 3.54 eV at a charge of +3. Counted from the valence-band top, the runs put the level (+3/+1) at 0.30 eV and the level (+1/−2) at 1.10 eV.", "O₂ is taken as no richer than at 1000 K and 1 bar, and all else is at 0 K. With the Fermi level less than 0.26 eV below the conduction-band bottom its energy is below zero, so it would form until it had pushed the Fermi level back.", "The size correction reaches 1.9 eV in the first supercell, so the energy at a charge of −3 is less sure. Only the nearest neighbours are listed, so longer bonds may be left out. An element's sites are numbered in the order in which the structure lists them. HSE06 often makes so wide a gap too narrow, by a few tenths of an eV or, in the widest, by over 2 eV, so levels may lie further from one edge or both than is given, and one just inside the true gap may be missed. The edges' error also passes into the formation energies of charged states, and of those with a shallow or localised carrier."]}, "run_times": {"this_property": ["Our DFT code, r²SCAN single point (28 atoms, 24 k-points): 14 s on 4 vCPUs (Intel Xeon 6975P-C).", "Our DFT code, HSE06 single point with band energies (28 atoms, 24 k-points, bands at 7 k-points): 2.5 min on 16 vCPUs (AMD EPYC).", "Our DFT code, r²SCAN single point with band energies (28 atoms, 81 k-points, bands at 4 k-points): 41 s on 4 vCPUs (Intel Xeon Platinum 8259CL).", "Our DFT code, r²SCAN DFPT Γ-point phonons, permittivity and Born charges with their ground state (28 atoms, 48 k-points, further k-points of its own for the field's response): 22 min on 4 vCPUs (Intel Xeon Platinum 8259CL).", "pydefect, finite-size charge corrections, 153 runs: 2 to 6 s each on 4 vCPUs, summing to 5.9 min.", "Its runs, timed or not, include those on the perfect crystal, and any on an element, but not those behind its hull of competing phases."]}}